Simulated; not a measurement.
{"step": "CCHCC* → CHCC* + C*", "face": "Ru(0001)", "about": "Part of a network of reactions for the thermal atomic layer deposition of Ru on itself. The slab was cut from the crystal at rev-vdW-DF2's lattice (a = 2.711, c = 4.276 Å), and is 6.4 Å thick, with its lowest 50% of atoms held. In rev-vdW-DF2's tests of this slab with Cl, CO and an adatom, a finer k-mesh than the energies' moved an energy of adsorption by up to 0.01 eV (0.5%), a wider cell (where the site was the same) by 0.01 eV (0.6%), and more held layers by 0.07 eV (3.3%), where the percentages are of those energies' mean size.", "method": "Plane-wave PAW DFT in our DFT code. rev-vdW-DF2 made the structures and vibrations, from starts that learned potentials proposed, and r²SCAN+rVV10, optB88-vdW and RPBE are single points on those structures. optB88-vdW is close kin to rev-vdW-DF2, so their agreement shows little, and RPBE has no dispersion, so it binds large fragments too weakly. A star marks what is adsorbed. Each fragment is alone in its cell on a clean face, where a film that grows is crowded and rough. Energies are electronic, with no zero-point energy unless they say so. The slab is Ru64, with its lowest 32 atoms held, in a cell of 1.02 nm² by 22.5 Å, with a dipole correction. Its k-mesh is 2×2 shifted for structures and 3×3 shifted for energies, which are extrapolated from a Gaussian smearing of 0.2 eV. Each energy had a search for lower electronic states. rev-vdW-DF2's also tested for a magnet, and the other methods have spin only where it found one. Wavenumbers are with the slab held still, so by the reduced mass the stretch of a bond to one of its atoms is too low, by up to about half where that atom is much the lighter. Reactants and products are each at their lowest found, and apart, from runs that aren't among those timed here. Atoms count as bonded within 1.22 times the sum of their covalent radii plus 0.1 Å, and hollows of different stacking aren't told apart.", "search": "The learned potential PET-MAD began 18 scans and 40 guesses with the bonds half made, and refined the lowest, which it also tried at 24 other places. Another learned potential climbed from 32 copies of the lowest tops. DFT tried 1 of the lowest paths, and a lower one may exist. Moves between sites and conformers are taken to be faster than the step. One calculator jumped between all these structures, which is the likely cause of any warning on its trajectory's energy.", "known_errors": ["Against 15 barriers of small molecules on Ru, Rh, Ir and NiAl, derived from measurements (three are those of functionals that match molecular beams, one of them RPBE), the mean absolute error was 0.41 eV (46% of the mean size) in rev-vdW-DF2, 0.50 (55%) in r²SCAN+rVV10, 0.35 (39%) in optB88-vdW and 0.16 (18%) in RPBE. On average rev-vdW-DF2 put the 7 from the gas 0.56 eV (77%) too low, the 5 splittings on the surface 0.29 eV (31%) too low and the 3 recombinations 0.28 eV (22%) too high. In rev-vdW-DF2, 29 differences between them of over 0.2 eV (0.87 on average) were 58% off, and 86% had the right sign. So rev-vdW-DF2 missed our pass mark (0.2 eV and 25%, with differences under 50% off and 85% right in sign). RPBE met it. Trends between faces are barely tested. No measured case had a halogen, a precursor or a large ligand, or was on Mo or a silicide.", "A random 162 steps were searched again on PET-MAD alone, about three times as hard and from another seed. In rev-vdW-DF2 its top was over 0.1 eV lower (about 14% of a typical barrier) in 24, and that much higher in 11. Only 10 of the lower ones were converged saddles that lead to the products, and those were at most 0.5 eV lower.", "As a test of the program alone, VASP made r²SCAN+rVV10 single points on the same structures for 1099 steps of smaller fragments without spin. Its barriers differed from our DFT code's by a mean 0.004 eV (0.6% of their mean size), and by at most 0.03."], "outcome": "The top is a saddle that was converged on DFT's forces, with a negative curvature along its mode. DFT relaxations from its two sides gave the structures before and after it. Those could stop at 0.05 eV/Å, so either may be a shelf and no true minimum.", "top_above_the_reactants_eV": {"rev-vdW-DF2": 1.08, "r²SCAN+rVV10": 1.12, "optB88-vdW": 1.08, "RPBE": 1.1, "range": "0.04 eV, 4% of their mean size (0.04 eV without RPBE)"}, "reaction_energy_eV": {"rev-vdW-DF2": -0.09, "r²SCAN+rVV10": -0.23, "optB88-vdW": -0.09, "RPBE": -0.04, "range": "0.19 eV, 169% of their mean size (0.14 eV without RPBE)", "signs": "agree"}, "rates": {"about": "By transition-state theory, at kT/h over the highest in free energy of the top and the two sides, with no tunnelling, diffusion or count of equivalent paths. Where two fragments meet, a constant is per site, and is to be multiplied by both coverages. The adsorbate's atoms vibrate harmonically on a rigid slab, with imaginary modes and those under 50 cm⁻¹ raised to that, which understates the entropy of what is loosely bound.", "°C": [200, 300, 400], "forward": {"rev-vdW-DF2_zero_point_change_to_the_top_eV": -0.07, "rev-vdW-DF2_prefactor_over_the_top_at_300_°C_per_s": "7.8e+12", "log10_rate_constant_per_s": {"rev-vdW-DF2": [2.1, 4.0, 5.4], "r²SCAN+rVV10": [1.7, 3.7, 5.1], "optB88-vdW": [2.1, 4.1, 5.4], "RPBE": [1.9, 3.8, 5.2], "range": [0.4, 0.4, 0.3], "range_without_RPBE": [0.4, 0.4, 0.3]}}, "backward": {"rev-vdW-DF2_zero_point_change_to_the_top_eV": -0.03, "rev-vdW-DF2_prefactor_over_the_top_at_300_°C_per_s": "6.2e+12", "log10_rate_constant_per_s": {"rev-vdW-DF2": [0.6, 2.7, 4.3], "r²SCAN+rVV10": [-1.3, 1.2, 2.9], "optB88-vdW": [0.7, 2.8, 4.3], "RPBE": [0.9, 3.0, 4.5], "range": [2.2, 1.8, 1.6], "range_without_RPBE": [2.0, 1.6, 1.4]}}}, "in_rev-vdW-DF2": {"apart": {"CCHCC*": "C to 3 Ru (×2); C to 2 Ru; C to 1 Ru", "C*": "C to 3 Ru", "CHCC*": "C to 3 Ru; C to 2 Ru (×2)"}, "along_the_path": {"before": {"eV_against_the_top_on_the_structures_mesh": -1.02, "parting_C3–C5_Å": 1.46, "bonded": "C to 3 Ru (×2); C to 2 Ru; C to 1 Ru"}, "top": {"eV_against_the_top_on_the_structures_mesh": 0.0, "parting_C3–C5_Å": 2.04, "bonded": "C to 3 Ru (×2); C to 2 Ru; C to 1 Ru"}, "after": {"eV_against_the_top_on_the_structures_mesh": -0.82, "parting_C3–C5_Å": 3.01, "bonded": "C to 3 Ru (×2); C to 2 Ru (×2)"}}, "at_the_top": {"bonds_to_the_slab_Å": {"C1–Ru(s)": [2.0, 2.2, 2.21], "C2–Ru(s)": [2.2, 2.32], "C3–Ru(s)": [2.05], "C5–Ru(s)": [1.93, 1.97, 2.0]}, "own_bonds_Å": {"C1–C2": 1.34, "C2–C3": 1.39, "C3–H4": 1.09}, "bader_charge_e": -1.23, "bader_charges_e": {"C1": -0.34, "C2": -0.36, "C3": -0.08, "H4": 0.12, "C5": -0.57}, "work_function_eV": {"clean": 5.3, "with_it": 5.11}, "d_band_centre_of_the_bonded_atoms_when_clean_eV": -1.46, "largest_move_of_a_slab_atom_Å": 0.13, "wavenumbers_cm-1": "408i 229 275 313 339 350 462 490 526 549 671 953 1030 1564 3100", "structure_Å": "C1 0.00 0.00 1.50; C2 1.08 -0.76 1.76; C3 2.30 -1.38 2.00; H4 2.84 -1.44 2.94; C5 2.75 -3.18 1.15; Ru(s) 0.08 -1.61 0.00; Ru(s) -1.23 0.76 0.12; Ru(s) 1.47 0.77 0.05; Ru(s) 2.86 -1.52 0.03; Ru(s) 1.37 -3.99 0.07; Ru(s) 4.22 -3.96 0.10"}}, "run_times": ["a search for a fragment's poses with the learned potential PET-MAD (69 atoms): 148 s on 16 vCPUs (AMD EPYC).", "a search for a step's saddles with the learned potential PET-MAD (69 atoms): 246 s on 16 vCPUs (AMD EPYC).", "rev-vdW-DF2 search for a saddle and its ends in our DFT code, with the learned potential PET-MAD choosing the steps (69 atoms): 360 s on 16 vCPUs (AMD EPYC).", "rev-vdW-DF2 relaxation of a slab in our DFT code (64 atoms): 29 s on 16 vCPUs (AMD EPYC).", "rev-vdW-DF2 single point on a slab in our DFT code, with a search for lower electronic states, 3 runs (64 to 69 atoms): 16 to 310 s each on 16 vCPUs (AMD EPYC).", "r²SCAN+rVV10 single point on a slab in our DFT code, with a search for lower electronic states, 2 runs (64 to 69 atoms): 130 to 133 s each on 16 vCPUs (AMD EPYC).", "optB88-vdW single point on a slab in our DFT code, with a search for lower electronic states, 2 runs (64 to 69 atoms): 32 to 45 s each on 16 vCPUs (AMD EPYC).", "RPBE single point on a slab in our DFT code, with a search for lower electronic states, 2 runs (64 to 69 atoms): 24 to 35 s each on 16 vCPUs (AMD EPYC).", "searches for saddles and their ends with a learned potential, and not DFT (69 atoms): 15 s on one shared H100.", "rev-vdW-DF2 force constants of an adsorbate by finite differences in our DFT code (69 atoms): 367 s on 16 vCPUs (AMD EPYC)."]}